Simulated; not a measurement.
{"formula": "MgCrN2", "space_group": "P6_3/mmc", "property": "phonon spectrum", "method": {"name": "harmonic phonons by finite displacements in r²SCAN", "program": "The DFT code for the forces and phonopy 4.13 for the interpolation, with our own scripts for the force constants and sums", "known_error": "In our tests of r²SCAN on magnetic insulators, mostly with a U, the highest optical frequency at Γ, without any longitudinal shift, was typically 1% from the measured one and at worst 35% (17 crystals), and the entropy, which lacks the spins' part, up to 22% too low (4)."}, "notes": ["The force constants are from frozen waves at 12 distinct wavevectors, on a superlattice that is at least 9 Å across.", "In its magnetic state the force constants repeat in a cell 2 times the primitive one, in which modes are counted.", "The LO–TO splitting is from Born charges and ε∞ found by perturbation theory with PBEsol+U, on the crystal as relaxed in PBEsol+U, with a U of 2.8 eV on Cr, so the longitudinal modes and the highest frequency are less sure than the rest.", "The modes are counted in a larger cell than the crystal's primitive one, and each wave holds several of the crystal's own. So Γ, the zone's boundary and a wave that doubles the cell are here the larger cell's, and no frequency counts as the crystal's value at one of those.", "On a superlattice under 10 Å across the displacements may be off by 5% or more, since it has few of the long waves on which they rest.", "The sums over the modes are given whether or not the crystal survives to each temperature, and leave out anharmonicity, thermal expansion and the spins' part.", "An instability between the calculated wavevectors could be missed, as could a weak one to a uniform strain.", "The Debye temperature is that of a Debye spectrum with the same mean frequency, and can lie far from the usual one, which rests on the sound waves.", "The dispersion's lines are in the reciprocal axes of the conventional cell, and run from Γ up to the wave that doubles the cell in which modes are counted, so each point also has the modes that are folded onto it. A point with * is interpolated, which is least sure for the lowest branches, and can make a real mode imaginary. At ζ = 0 the longitudinal modes have their shift for that direction. On a superlattice under 10 Å across, a low mode with * can be off by half or more, as one was in our test of HfVGe. The moments make some equivalent directions unlike. Each line is only one of those, and its indices don't say which.", "Wavevectors q are in the reciprocal axes of the conventional cell.", "The remaining notes are on the crystal's structure and ground state.", "A non-collinear magnetic order, of which none was calculated, may be lower.", "r²SCAN can choose the wrong magnetic order, or give one to a crystal that really has none."], "caution": "The crystal's structure or ground state is in some doubt; see the notes after the results.", "values": {"has_imaginary_modes": false, "highest_frequency_cm-1": 807, "dispersion_in_the_larger_cell_cm-1": {"(ζ, 0, 0)": {"ζ = 0": [0, 0, 0, 161, 162, 228, 229, 263, 290, 297, 301, 302, 305, 312, 317, 321, 324, 340, 407, 409, 426, 433, 484, 493, 509, 512, 519, 527, 527, 549, 549, 559, 581, 593, 599, 603, 604, 610, 636, 645, 647, 654, 705, 720, 720, 783, 798, 807], "ζ = 1/4*": [197, 202, 248, 260, 268, 269, 296, 296, 301, 312, 319, 330, 344, 346, 356, 368, 372, 376, 376, 386, 393, 398, 445, 449, 516, 535, 543, 559, 572, 573, 574, 583, 584, 584, 588, 595, 611, 619, 622, 629, 634, 637, 644, 692, 708, 721, 725, 771], "ζ = 1/2": [290, 290, 302, 302, 303, 303, 307, 307, 320, 320, 323, 323, 331, 331, 342, 342, 397, 397, 400, 400, 483, 483, 493, 493, 522, 522, 547, 547, 550, 550, 559, 559, 581, 581, 602, 602, 637, 637, 638, 638, 647, 647, 650, 650, 707, 707, 721, 721]}, "(ζ, ζ, 0)": {"ζ = 0": [0, 0, 0, 161, 162, 228, 229, 263, 290, 297, 301, 302, 305, 311, 317, 321, 324, 340, 407, 409, 426, 433, 484, 493, 509, 512, 519, 527, 527, 549, 549, 559, 581, 593, 601, 603, 604, 609, 636, 645, 647, 654, 705, 720, 720, 783, 798, 807], "ζ = 1/3*": [229, 234, 272, 277, 278, 295, 308, 309, 318, 332, 337, 338, 364, 365, 371, 378, 383, 384, 396, 406, 417, 417, 429, 429, 530, 533, 538, 541, 575, 581, 583, 583, 588, 590, 597, 597, 614, 623, 624, 624, 626, 626, 635, 691, 696, 696, 711, 764], "ζ = 1/2": [290, 290, 302, 302, 303, 303, 307, 307, 320, 320, 323, 323, 331, 331, 342, 342, 397, 397, 400, 400, 483, 483, 493, 493, 522, 522, 547, 547, 550, 550, 559, 559, 581, 581, 602, 602, 637, 637, 638, 638, 647, 647, 650, 650, 707, 707, 721, 721]}, "(0, 0, ζ)": {"ζ = 0": [0, 0, 0, 161, 162, 228, 229, 263, 290, 297, 298, 301, 302, 305, 317, 321, 324, 340, 407, 409, 426, 484, 493, 495, 509, 512, 519, 527, 527, 549, 549, 559, 581, 593, 599, 603, 604, 608, 636, 645, 647, 654, 705, 720, 774, 783, 798, 807], "ζ = 1/4*": [49, 49, 88, 139, 139, 233, 245, 246, 290, 291, 291, 300, 303, 303, 320, 322, 323, 337, 408, 409, 444, 485, 490, 492, 511, 515, 520, 525, 527, 542, 555, 566, 579, 591, 594, 598, 605, 609, 635, 643, 652, 657, 707, 718, 778, 784, 799, 806], "ζ = 1/2": [97, 97, 97, 97, 168, 168, 271, 271, 272, 272, 295, 295, 304, 304, 320, 320, 331, 331, 408, 408, 473, 473, 488, 488, 516, 516, 520, 520, 532, 532, 571, 571, 574, 574, 596, 596, 608, 608, 638, 638, 657, 657, 712, 712, 784, 784, 803, 803]}}, "density_of_states": {"bin_width_cm-1": 50, "percent_of_modes": [0, 0, 1, 2, 4, 9, 16, 11, 4, 3, 8, 16, 14, 3, 6, 2, 0]}, "mean_frequency_cm-1": 473, "mean_frequency_by_element_cm-1": {"Mg": 368, "Cr": 355, "N": 585}, "debye_temperature_of_the_mean_frequency_K": 908, "widest_gap_cm-1": 14, "branch_groups": [{"branches": 24, "range_cm-1": [0, 495], "kinetic_energy_percent": {"Mg": 46, "Cr": 43, "N": 10}}, {"branches": 24, "range_cm-1": [509, 807], "kinetic_energy_percent": {"N": 90}}], "zero_point_energy_meV_per_atom": 88.0, "vibrational_free_energy_meV_per_atom": {"50 K": 88, "100 K": 88, "200 K": 84, "298 K": 76, "600 K": 18, "1000 K": -112}, "vibrational_entropy_J_per_K_mol_atoms": {"50 K": 0.1, "100 K": 1.0, "200 K": 5.6, "298 K": 11.1, "600 K": 24.9, "1000 K": 36.8}, "isochoric_heat_capacity_J_per_K_mol_atoms": {"50 K": 0.3, "100 K": 3.1, "200 K": 11.0, "298 K": 16.4, "600 K": 22.2, "1000 K": 23.9}, "isochoric_specific_heat_at_298_K_J_per_g_K": 0.628, "mean_on_site_force_constant_N_per_m": {"Mg": 207, "Cr": 432, "N": 295}, "rms_displacement_along_one_axis_at_298_K_Å": {"Mg": 0.058, "Cr": 0.044, "N": 0.055}, "rms_displacement_along_one_axis_at_0_K_Å": {"Mg": 0.045, "Cr": 0.032, "N": 0.047}, "rms_displacement_by_axis_at_298_K_Å": {"Mg": {"c": 0.06, "perpendicular to c": 0.057}, "Cr": {"c": 0.044, "perpendicular to c": 0.044}, "N": {"c": 0.053, "perpendicular to c": 0.057}}}, "structure": {"cell": {"a": 2.801, "c": 10.203}, "sites": [["Mg", "2a", 0, 0, 0], ["Cr", "2c", "1/3", "2/3", 0.25], ["N", "4f", "1/3", "2/3", 0.634]], "relaxed_in": "r²SCAN", "starting_structure": "a calculated one from the Open Quantum Materials Database"}, "ground_state": {"method": "r²SCAN", "program": "dft", "energy_above_hull_meV_per_atom": 54, "magnetic_order": "antiferromagnetic"}, "notes_on_the_results": {"notes": ["At Γ the optical modes are at 161, 162, 228, 229, 263, 290, 297, 298, 301, 302, 305, 317, 321, 324, 340, 407, 409, 426, 433, 484, 493, 509, 512, 519, 527, 527, 549 (×2), 559, 581, 593, 599, 603, 604, 608, 636, 645, 647, 654, 705, 720, 720, 783, 798 and 807 cm⁻¹. That is without the field of a longitudinal wave, which raises no mode above the highest.", "On the zone's boundary, where a wave doubles the cell, the lowest mode at each point is 97 cm⁻¹ at q = (0, 0, 1/2), 199 cm⁻¹ at q = (1/4, 0, 0), 216 cm⁻¹ at q = (1/4, 0, 1/2), 290 cm⁻¹ at q = (1/2, 0, 0), 295 cm⁻¹ at q = (1/2, 0, 1/2), 298 cm⁻¹ at q = (1/4, 1/4, 0) and 298 cm⁻¹ at q = (1/4, 1/4, 1/2). The softest has 54% of its kinetic energy on Cr, 26% on N and 21% on Mg, and moves the atoms mostly perpendicular to c.", "The forces are those of its calculated antiferromagnetic order at 0 K.", "The remaining notes are on the crystal's structure and ground state.", "Another structure of this formula, one built by analogy with a form of MgMnN₂, in space group C2/m, lies 19 meV per atom below the crystal.", "Without a U, the gap in r²SCAN of a compound with moments on an open d shell can be several times too narrow."]}, "run_times": {"this_property": ["r²SCAN single point, 86 runs (spin-polarised): from 23 s (32 atoms, 192 k-points) to 5.0 min (64 atoms, 96 k-points) on 16 vCPUs, summing to 3.2 h.", "PBEsol+U single point, 2 runs (32 atoms, 36 k-points, spin-polarised): 16 to 18 s each on 4 vCPUs (AMD EPYC).", "PBEsol+U single point, 2 runs (32 atoms, spin-polarised): 12 s (144 k-points) and 13 s (128 k-points) on 16 vCPUs (AMD EPYC).", "PBEsol+U search for the lowest filling of the orbitals (32 atoms, 8 k-points, spin-polarised, light settings): 28 s on 4 vCPUs (AMD EPYC).", "PBEsol+U relaxation (32 atoms, 64 k-points, spin-polarised, 5 steps): 16 s on 16 vCPUs (AMD EPYC).", "PBEsol+U single point with band energies, 3 runs (32 atoms, 144 k-points, spin-polarised): from 14 s (bands at 20 k-points) to 33 s (bands at 108 k-points) on 16 vCPUs (AMD EPYC), summing to 67 s.", "PBEsol+U DFPT permittivity and Born charges with their ground state (32 atoms, 80 k-points, further k-points of its own for the field's response, spin-polarised): 78 s on 16 vCPUs (AMD EPYC).", "phonopy, phonon spectrum and thermal properties from given force constants (16 atoms): 4 s on 4 vCPUs (AMD EPYC).", "phonopy, phonon density of states from given force constants (16 atoms): 3 s on 4 vCPUs (AMD EPYC).", "phonopy, phonon dispersion from given force constants (16 atoms): 2 s on 4 vCPUs (AMD EPYC).", "Together these used 52 vCPU-hours."]}}